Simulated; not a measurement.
{"formula": "NiO2", "space_group": "P-3m1", "property": "one free layer's structure and bands, and the energy to peel it off the crystal", "method": {"name": "r²SCAN+U+rVV10 (U = 2.4 eV on Ni), with HSE06 for the gap that is marked so", "program": "dft", "known_error": "Layers with moments or a Hubbard U are all but untested against measurement, and in our tests of r²SCAN+rVV10 on others its exfoliation energies lay within the wide scatter of measurements for three crystals and 35% under the one measurement for a fourth, the gaps of 11 monolayers were on average a fifth narrower than tunnelling spectra give on a substrate (which itself narrows them), and the ionisation energies of three dichalcogenides were within 0.15 eV of the usual values on a substrate, so that with the narrow gaps their affinities came out 0.4 to 0.6 eV too large, while wide-gap BN's ionisation energy was 1.5 eV too small. Those tests were all without HSE06."}, "notes": ["The layer's gap and levels depend on the Hubbard U, and on the program: in our tests on three such layers, two programs' gaps differed by 0.03 to 0.5 eV.", "The layer's values leave out spin–orbit coupling.", "The shortest contact between the crystal's layers is O–O.", "The layer was relaxed with about 14 Å of vacuum between its images, keeping its symmetry, and wasn't tested for distortions or unstable vibrations. Its cell is converged to about 0.3% by its stress, with any steps made between relaxations in fixed cells.", "The space group and the ground state are the bulk crystal's, as are the sizes of the errors in the later notes, though their warnings about the method hold for the layer too.", "The remaining notes are on the crystal's structure and ground state.", "In a compound of low-spin Fe, Co or Ni without moments, the gap in r²SCAN+U+rVV10 can be too wide as well as too narrow."], "caution": "Some of these results are doubtful; see the notes after them.", "values": {"exfoliation_energy_meV_per_Å2": 22.1, "exfoliation_energy_meV_per_atom": 49, "layer_band_gap_eV": 2.19, "layer_gap_is_direct": false, "layer_least_direct_gap_eV": 2.3, "layer_valence_top_at": "a point 0.5 of the way from Γ to K", "layer_conduction_bottom_at": "a point 0.5 of the way from Γ to M", "layer_band_gap_hse06_eV": 3.24, "layer_ionisation_energy_eV": 9.14, "layer_electron_affinity_eV": 6.96, "layer_magnetic_order": "none", "layer_thickness_between_outermost_nuclei_Å": 1.89, "layer_strain_when_freed_percent": -0.2, "layer_spacing_in_the_crystal_Å": 4.35, "shortest_contact_between_layers_Å": 2.93}, "structure": {"free_layer": {"layer_group_in_its_standard_setting": "p-3m1", "cell": {"a": 2.765, "b": 2.765, "gamma": 120.0}, "columns": ["element", "x", "y", "height_Å"], "atoms": [["Ni", 0.0, 0.0, 0.0], ["O", 0.3333, 0.6667, -0.947], ["O", 0.6667, 0.3333, 0.947]], "relaxed_in": "r²SCAN+U+rVV10 (U = 2.4 eV on Ni)"}, "bulk_crystal": {"cell": {"a": 2.77, "c": 4.349}, "sites": [["Ni", "1a", 0, 0, 0], ["O", "2d", "1/3", "2/3", 0.2171]], "relaxed_in": "r²SCAN+U+rVV10 (U = 2.4 eV on Ni)", "starting_structure": "a calculated one from the Materials Project"}}, "ground_state": {"method": "r²SCAN+U+rVV10", "program": "dft", "energy_above_hull_meV_per_atom": 151, "magnetic_order": "none"}, "notes_on_the_results": {"notes": ["Where the edges lie is less sure than the gap, since other valleys may come close.", "In HSE06, by the DFT code, at the same positions and without spin–orbit coupling, the layer's gap is 3.24 eV, direct or nearly so. If this gap lies between the filled and the empty d levels of Ni, HSE06 may overstate it, since in pyrite it sets such levels over 1 eV farther apart than GW does (Zhang and Jiang, 2021, Front. Chem. 9, 747972). The crystal's gap in HSE06 is 2.49 eV."]}, "run_times": {"this_property": ["r²SCAN+U+rVV10 single point, 6 runs (3 atoms): from 2 s to 16 s (both of those: 448 k-points) on 4 vCPUs, summing to 31 s.", "r²SCAN+U+rVV10 relaxation in a fixed cell, 3 runs (3 atoms, 64 k-points, cell with vacuum): from 7 s (3 steps) to 10 s (4 steps) on 4 vCPUs (AMD EPYC), summing to 25 s.", "r²SCAN+U+rVV10 single point with band energies, 3 runs (3 atoms, 64 k-points, cell with vacuum): from 3 s (bands at 12 k-points) to 4 s (bands at 43 k-points) on 4 vCPUs (AMD EPYC), summing to 11 s.", "HSE06 single point with band energies, 2 runs (3 atoms): 19 s (600 k-points, bands at 4 k-points) and 23 s (128 k-points, bands at 3 k-points, cell with vacuum) on 16 vCPUs (AMD EPYC).", "Together these used 16 vCPU-minutes."]}}